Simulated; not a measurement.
{"formula": "CaCo2SiC", "space_group": "Cmcm", "property": "orbital make-up of the electronic states", "method": {"name": "r²SCAN, with Löwdin's projections of the states", "program": "our DFT code", "known_error": "In our tests on 61 crystals, our DFT code and VASP agreed within 0.05 eV on a centre and 1 point on a share nine times in ten, but another choice of orbitals often changes a share by 10 to 60% of itself, and typically moves a centre by 0.1 eV, or by 0.3 for an early metal's d and 0.7 for a metal's p."}, "notes": ["Our DFT code projects the states on free atoms' orbitals, made orthogonal by Löwdin's method, and our own script averages over energy, so counts and shares are approximate.", "A shell's centre is the mean energy of the middle 80% of its filled states, over all its element's atoms, and its marks are the means around their 10% and 90% points. Its count includes its share of the bonds, so a formally empty shell has one too.", "Energies are from the Fermi level, and states are counted down to −12 eV, or −17 for Si 3p and C 2p. A shell may have gaps between its marks, so its centre is a mean and needn't be a level. Weight in a distant band can pull a mark far out, and the centre too.", "Densities of states are of both spins, and are converged to about 5%, except beside narrow peaks and in dips. Those at the Fermi level are averaged over about 0.1 eV, so beside a steep edge they take in its tail.", "The rest of the states lies in shells that aren't named, such as most elements' outer s, or in no orbital, as between the atoms. Most metals' empty p shells aren't projected on, so their neighbours' counts and shares take in part of that weight.", "The empty d shell of Ca is projected on for the shares, and not for the counts.", "The d shell of Ca is wide enough to take in part of the neighbours' states, so its weight at the Fermi level can be too high.", "The remaining notes are on the crystal's structure and ground state.", "r²SCAN puts the magnetic metals Cr, Fe and Co too low in energy beside many of their compounds, so one that has been made can seem unstable, most of all where that element is among its competing phases."], "structure": {"cell": {"a": 3.779, "b": 10.275, "c": 6.653}, "sites": [["Ca", "4c", 0, 0.4484, 0.25], ["Co", "8f", 0, 0.1634, 0.0584], ["Si", "4c", 0, 0.7282, 0.25], ["C", "4a", 0, 0, 0]], "relaxed_in": "r²SCAN", "starting_structure": "a calculated one from the Alexandria database"}, "values": {"filled_shells": {"Co 3d": {"electrons_per_atom": 7.9, "centre_eV": -2.16, "lower_mark_eV": -4.3, "upper_mark_eV": -0.7}, "Si 3p": {"electrons_per_atom": 3.2, "centre_eV": -3.37, "lower_mark_eV": -5.3, "upper_mark_eV": -1.1}, "C 2p": {"electrons_per_atom": 3.3, "centre_eV": -3.84, "lower_mark_eV": -5.1, "upper_mark_eV": -1.6}}, "states_at_the_fermi_level_per_eV_per_atom": 0.44, "mean_states_per_eV_per_atom_in_ranges_from_the_fermi_level": {"−1.5 to 0 eV": 0.92, "−0.3 to 0 eV": 0.49, "0 to 0.3 eV": 0.43, "0 to 1.5 eV": 0.4}, "shares_at_the_fermi_level_percent": {"Co 3d": 60, "C 2p": 12, "Ca 3d": 11, "Si 3p": 9, "the rest": 8}, "states_at_the_fermi_level_per_eV_per_atom_of_its_element": {"Ca 3d": 0.23, "Co 3d": 0.65, "Si 3p": 0.2, "C 2p": 0.27}}, "ground_state": {"method": "r²SCAN", "program": "our DFT code", "energy_above_hull_meV_per_atom": 57, "magnetic_order": "none"}, "notes_on_the_results": {"notes": ["Within 1.5 eV of the Fermi level the density of states, per eV and atom and averaged over about 0.1 eV, is highest (1.42) at −1.15 eV. It stays above half of that from −2.38 to −0.53 eV, which reaches beyond those 1.5 eV. Within 1.5 eV of the Fermi level it is lowest (0.22) at +0.80 eV."]}, "run_times": {"this_property": ["Our DFT code, r²SCAN single point with density of states, 2 runs (10 atoms, 600 k-points, 3,610-point k-mesh for the density of states): 29 to 34 s each on 16 vCPUs (AMD EPYC).", "Of these, the runs added for the analysis of the shells (methods run: r²SCAN) used 9.1 vCPU-minutes.", "Of these, the runs added for the analysis of the Fermi level (methods run: r²SCAN) used 7.7 vCPU-minutes.", "A calculation may also rest on runs that weren't added for it."]}}